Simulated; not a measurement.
{"material": "IrSn₂ on AlSb(110)", "family": "metallic compounds on III–V and II–VI semiconductors", "design": {"semiconductor": "AlSb", "face": "(110)", "contact": "IrSn2"}, "name": "IrSn₂ on AlSb(110)", "semiconductor": "AlSb", "semiconductor_face": "(110)", "contact": "IrSn2", "contact_structure": "relaxed from COD 9009019", "contact_space_group": "Fm-3m", "spin": "none, so any magnetic order is left out", "terminating_element": null, "segregated_element": null, "method": "Periodic cells of alternating semiconductor and contact, each with two interfaces and its own orientation of the contact, which takes the strain. The learned potential PET-MAD chose each cell's endings and arrangement. Our DFT code then relaxed all but the semiconductor's middle in r²SCAN (PAW, 480 eV). A barrier joins r²SCAN's Fermi level to the bulk's HSE06 band edges through the electrostatic potential in that middle, with spin–orbit coupling in the valence edge. It and the interface energy are means of the cell's two interfaces. The interface energy is against the bulk semiconductor and the strained contact, whose strain energy is the learned potential's, at the chemical potentials given, which are in the middle of any range that is left free, and against the pure element for any added atoms. That with no reservoir has each cell at the potentials that favour it least, of those that the two crystals allow. A relaxation has settled once its forces are under 0.12 eV/Å and the next step promises under 0.03 eV, or once they are under 0.35 eV/Å and two steps have gained under 0.03 eV.", "check_against_measurements": {"summary": "This method failed its comparison with measurements on such contacts. Against 47 published barriers of cleanly laid contacts on III–V crystals, nearly all pure metals and two on an antimony-covered face, it was 0.30 eV off (root mean square), and 0.19 eV too low on average. The difference between two contacts on one crystal was 0.22 eV off, which is worse than the 0.17 eV of predicting none, though the difference between two semiconductors under one metal did beat that. These compounds, the ordered alloys and interface energies are unchecked. So these values are this method's, and aren't known to be a real contact's.", "properties": {}}, "notes": ["every interface is clean and at 0 K; the search lets the outer 3 to 4 Å of each crystal mix, which for a reactive metal can take up most or all of the contact, as that may be only 11 Å thick", "the search is short and can miss the lowest arrangement, and the barriers have no image lowering or band bending", "the k-mesh is shifted to leave out the zone's centre, so states at a band's very edge aren't sampled; a negative barrier means that the Fermi level lies in the band, and its size is rough", "VASP supplied the band edges' small steps from the k-mesh to the true extrema, and the spin–orbit shift"], "electron_barrier_eV": 1.08, "hole_barrier_eV": 0.49, "hse06_band_gap_eV": 1.57, "interface_energy_J_per_m2": 0.54, "interface_energy_with_no_reservoir_J_per_m2": 0.57, "values_are": "means over the cells", "cells_without_a_result": 0, "barrier_standard_error_eV": 0.1, "barrier_standard_error_is": "from the 0.14 eV by which such a contact's cells usually scatter", "chemical_potentials_against_the_elements_eV": {"Al": -0.27, "Sb": -0.27, "Ir": -0.57, "Sn": -0.29}, "cells": [{"contact_face": "(110)", "contact_strains_percent": [-2.9, -2.9], "area_angstrom2": 54.0, "formula": "Al24Ir12Sb24Sn24", "electron_barrier_eV": 1.13, "hole_barrier_eV": 0.44, "interface_energy_J_per_m2": 0.54, "k_mesh": [4, 4, 1], "largest_force_eV_per_angstrom": 0.059, "relaxation_settled": true, "thickest_mixed_layer_angstrom": 0.0, "contact_atoms": 36, "contact_atoms_over_3.6_angstrom_from_the_semiconductors": 24, "structure_from_the_learned_potential": {"lattice_angstrom": [[4.37, 6.18, 0.0], [-4.37, 6.18, 0.0], [-0.021, 0.008, 40.504]], "species": ["Sn", "Sn", "Sn", "Sn", "Ir", "Ir", "Sn", "Sn", "Ir", "Ir", "Sn", "Sn", "Al", "Al", "Sb", "Sb", "Sb", "Sb", "Al", "Al", "Al", "Al", "Sb", "Sb", "Al", "Al", "Sb", "Sb", "Al", "Al", "Sb", "Sb", "Al", "Al", "Sb", "Sb", "Al", "Al", "Sb", "Sb", "Al", "Al", "Sb", "Sb", "Al", "Al", "Sb", "Sb", "Sb", "Sb", "Al", "Al", "Al", "Al", "Sb", "Sb", "Sb", "Sb", "Al", "Al", "Sn", "Sn", "Ir", "Ir", "Sn", "Sn", "Ir", "Ir", "Sn", "Sn", "Sn", "Sn", "Sn", "Sn", "Sn", "Sn", "Ir", "Ir", "Sn", "Sn", "Sn", "Sn", "Ir", "Ir"], "cartesian_positions_angstrom": [[0.011, 0.227, -16.839], [0.011, 6.407, -16.839], [0.012, 9.574, -16.701], [0.012, 3.394, -16.701], [-2.174, 8.0, -16.724], [2.196, 8.001, -16.724], [-2.177, 6.389, -14.608], [2.193, 6.389, -14.608], [0.008, 11.107, -14.469], [0.008, 4.927, -14.47], [2.196, 3.313, -14.171], [-2.174, 3.313, -14.171], [0.004, 6.004, -12.238], [0.003, 12.185, -12.238], [-2.181, 7.635, -11.82], [2.189, 7.635, -11.821], [0.005, 4.656, -9.878], [0.004, 10.836, -9.878], [2.188, 3.142, -9.76], [-2.182, 3.142, -9.76], [0.001, 12.349, -7.666], [0.001, 6.169, -7.666], [2.188, 7.713, -7.637], [-2.182, 7.714, -7.636], [-2.185, 9.27, -5.463], [-2.185, 3.09, -5.463], [0.0, 10.816, -5.463], [0.0, 4.635, -5.463], [0.0, 0.0, -3.278], [0.0, 6.18, -3.278], [-2.185, 7.725, -3.278], [2.185, 7.725, -3.278], [-2.185, 9.27, -1.092], [-2.185, 3.09, -1.092], [0.0, 10.816, -1.092], [0.0, 4.635, -1.092], [0.0, 0.0, 1.092], [0.0, 6.18, 1.092], [-2.185, 7.725, 1.092], [2.185, 7.725, 1.092], [2.185, 3.09, 3.278], [-2.185, 3.09, 3.278], [0.0, 10.816, 3.278], [0.0, 4.635, 3.278], [0.0, 0.0, 5.463], [0.0, 6.18, 5.463], [-2.185, 7.725, 5.463], [2.185, 7.725, 5.463], [-0.002, 10.804, 7.637], [-0.002, 4.623, 7.637], [-2.189, 9.259, 7.666], [2.181, 9.259, 7.665], [-0.005, 0.052, 9.76], [-0.005, 6.233, 9.759], [2.181, 7.745, 9.879], [-2.189, 7.745, 9.879], [-0.004, 4.541, 11.815], [-0.004, 10.721, 11.816], [2.18, 9.092, 12.239], [-2.19, 9.092, 12.239], [0.001, 6.404, 14.162], [0.001, 0.224, 14.162], [-2.185, 8.018, 14.472], [2.185, 8.018, 14.472], [-0.001, 9.482, 14.608], [-0.002, 3.302, 14.608], [-0.004, 11.092, 16.726], [-0.004, 4.912, 16.726], [-2.188, 6.484, 16.702], [2.182, 6.484, 16.702], [2.181, 3.318, 16.836], [-2.189, 3.318, 16.836], [-0.006, 6.4, 19.047], [-0.006, 0.22, 19.047], [-0.005, 9.571, 19.107], [-0.005, 3.391, 19.107], [2.179, 7.985, 19.11], [-2.191, 7.985, 19.11], [-2.193, 3.312, 21.454], [2.177, 3.312, 21.454], [-2.193, 6.483, 21.398], [2.177, 6.483, 21.398], [-0.009, 4.898, 21.395], [-0.009, 11.078, 21.395]]}, "structure_relaxed_in_r2scan": {"lattice_angstrom": [[4.37, 6.18, 0.0], [-4.37, 6.18, 0.0], [-0.014, -0.025, 40.575]], "species": ["Sn", "Sn", "Sn", "Sn", "Ir", "Ir", "Sn", "Sn", "Ir", "Ir", "Sn", "Sn", "Al", "Al", "Sb", "Sb", "Sb", "Sb", "Al", "Al", "Al", "Al", "Sb", "Sb", "Al", "Al", "Sb", "Sb", "Al", "Al", "Sb", "Sb", "Al", "Al", "Sb", "Sb", "Al", "Al", "Sb", "Sb", "Al", "Al", "Sb", "Sb", "Al", "Al", "Sb", "Sb", "Sb", "Sb", "Al", "Al", "Al", "Al", "Sb", "Sb", "Sb", "Sb", "Al", "Al", "Sn", "Sn", "Ir", "Ir", "Sn", "Sn", "Ir", "Ir", "Sn", "Sn", "Sn", "Sn", "Sn", "Sn", "Sn", "Sn", "Ir", "Ir", "Sn", "Sn", "Sn", "Sn", "Ir", "Ir"], "cartesian_positions_angstrom": [[0.008, 0.219, -16.84], [0.008, 6.399, -16.84], [0.008, 9.577, -16.736], [0.008, 3.397, -16.736], [-2.177, 8.011, -16.763], [2.194, 8.011, -16.763], [-2.176, 6.395, -14.62], [2.194, 6.395, -14.62], [0.008, 11.09, -14.463], [0.008, 4.91, -14.463], [2.194, 3.298, -14.208], [-2.176, 3.298, -14.208], [0.006, 5.984, -12.235], [0.006, 12.164, -12.235], [-2.18, 7.642, -11.822], [2.19, 7.642, -11.822], [0.003, 4.652, -9.866], [0.003, 10.832, -9.866], [2.188, 3.141, -9.744], [-2.182, 3.141, -9.744], [0.002, 12.348, -7.663], [0.002, 6.168, -7.663], [2.187, 7.712, -7.625], [-2.183, 7.712, -7.625], [-2.185, 9.27, -5.463], [-2.185, 3.09, -5.463], [0.0, 10.816, -5.463], [0.0, 4.635, -5.463], [0.0, 0.0, -3.278], [0.0, 6.18, -3.278], [-2.185, 7.725, -3.278], [2.185, 7.725, -3.278], [-2.185, 9.27, -1.092], [-2.185, 3.09, -1.092], [0.0, 10.816, -1.092], [0.0, 4.635, -1.092], [0.0, 0.0, 1.092], [0.0, 6.18, 1.092], [-2.185, 7.725, 1.092], [2.185, 7.725, 1.092], [2.185, 3.09, 3.278], [-2.185, 3.09, 3.278], [0.0, 10.816, 3.278], [0.0, 4.635, 3.278], [0.0, 0.0, 5.463], [0.0, 6.18, 5.463], [-2.185, 7.725, 5.463], [2.185, 7.725, 5.463], [-0.002, 10.8, 7.621], [-0.002, 4.62, 7.621], [-2.187, 9.258, 7.66], [2.183, 9.258, 7.66], [-0.004, 0.049, 9.736], [-0.004, 6.23, 9.735], [2.182, 7.739, 9.857], [-2.189, 7.739, 9.857], [-0.005, 4.548, 11.808], [-0.006, 10.728, 11.808], [2.18, 9.072, 12.222], [-2.19, 9.072, 12.222], [-0.004, 6.382, 14.194], [-0.004, 0.201, 14.194], [-2.19, 7.994, 14.446], [2.18, 7.994, 14.446], [-0.005, 9.477, 14.601], [-0.005, 3.296, 14.601], [-0.004, 11.09, 16.743], [-0.004, 4.91, 16.743], [-2.189, 6.476, 16.715], [2.181, 6.476, 16.715], [2.18, 3.299, 16.821], [-2.19, 3.299, 16.821], [-0.005, 6.409, 19.069], [-0.005, 0.229, 19.069], [-0.005, 9.596, 19.111], [-0.005, 3.416, 19.111], [2.18, 8.008, 19.142], [-2.19, 8.008, 19.142], [-2.191, 3.315, 21.485], [2.18, 3.315, 21.485], [-2.19, 6.503, 21.437], [2.18, 6.503, 21.437], [-0.006, 4.913, 21.409], [-0.006, 11.094, 21.409]]}}, {"contact_face": "(110)", "contact_strains_percent": [-2.9, -2.9], "area_angstrom2": 81.0, "formula": "Al43Ir18Sb42Sn35", "electron_barrier_eV": 1.03, "hole_barrier_eV": 0.54, "interface_energy_J_per_m2": 0.54, "k_mesh": [4, 4, 1], "largest_force_eV_per_angstrom": 0.04, "relaxation_settled": true, "thickest_mixed_layer_angstrom": 0.5, "contact_atoms": 53, "contact_atoms_over_3.6_angstrom_from_the_semiconductors": 33, "structure_from_the_learned_potential": {"lattice_angstrom": [[4.37, 6.18, 0.0], [-8.74, 6.18, 0.0], [1.325, 1.983, 44.719]], "species": ["Sn", "Sn", "Sn", "Sn", "Sn", "Sn", "Ir", "Ir", "Ir", "Al", "Ir", "Ir", "Sn", "Ir", "Sn", "Sn", "Sn", "Sn", "Al", "Al", "Sb", "Sb", "Al", "Sb", "Sb", "Al", "Al", "Sb", "Sb", "Al", "Al", "Sb", "Sb", "Al", "Sb", "Al", "Sb", "Al", "Al", "Al", "Sb", "Sb", "Al", "Al", "Al", "Sb", "Sb", "Sb", "Al", "Al", "Al", "Sb", "Sb", "Sb", "Al", "Al", "Al", "Sb", "Sb", "Sb", "Al", "Al", "Al", "Sb", "Sb", "Sb", "Al", "Al", "Al", "Sb", "Sb", "Sb", "Al", "Al", "Al", "Sb", "Sb", "Sb", "Al", "Sb", "Sb", "Al", "Al", "Sb", "Sb", "Al", "Al", "Sb", "Sb", "Al", "Al", "Sb", "Al", "Al", "Sb", "Sb", "Sb", "Sb", "Al", "Sb", "Al", "Al", "Sn", "Sn", "Sn", "Sn", "Ir", "Sn", "Ir", "Ir", "Sn", "Ir", "Ir", "Sn", "Sn", "Ir", "Sn", "Sn", "Sn", "Sn", "Sn", "Sn", "Sn", "Sn", "Sn", "Sn", "Ir", "Ir", "Ir", "Sn", "Sn", "Sn", "Sn", "Sn", "Sn", "Ir", "Ir", "Ir"], "cartesian_positions_angstrom": [[-0.935, 8.448, -18.926], [3.475, 5.369, -18.881], [-3.784, 7.457, -18.904], [-6.798, 6.407, -18.874], [-2.321, 3.298, -18.747], [0.497, 4.314, -18.704], [-4.512, 4.874, -18.854], [1.268, 6.896, -18.821], [-6.006, 8.978, -18.794], [-4.458, 9.459, -16.833], [-3.902, 11.964, -16.624], [-2.384, 8.019, -16.636], [-6.018, 4.394, -16.689], [-0.962, 3.786, -16.43], [-3.116, 5.479, -16.483], [2.707, 7.345, -16.445], [1.422, 2.163, -16.449], [-0.136, 6.546, -16.37], [-2.19, 3.153, -14.337], [-2.381, 8.86, -14.341], [-4.18, 10.92, -14.171], [0.17, 4.66, -14.09], [-6.346, 9.369, -14.108], [-4.519, 4.41, -14.009], [-2.164, 1.596, -12.121], [0.013, 0.074, -11.993], [-0.014, 6.269, -11.966], [-6.52, 7.75, -11.996], [-2.253, 7.66, -11.972], [-4.421, 6.122, -11.967], [-2.164, 3.09, -9.877], [0.022, 4.647, -9.84], [-4.358, 10.848, -9.837], [-2.213, 9.253, -9.817], [-4.382, 4.582, -9.801], [-6.531, 9.292, -9.813], [-2.178, 1.559, -7.671], [0.008, 6.186, -7.644], [-4.378, 6.168, -7.642], [4.37, 6.194, -7.636], [-2.194, 7.708, -7.64], [-6.548, 7.73, -7.646], [-2.185, 9.27, -5.463], [-6.555, 9.27, -5.463], [-2.185, 3.09, -5.463], [-4.37, 4.635, -5.463], [-4.37, 10.816, -5.463], [0.0, 4.635, -5.463], [-4.37, 6.18, -3.278], [-4.37, 12.361, -3.278], [0.0, 6.18, -3.278], [-2.185, 7.725, -3.278], [-6.555, 7.725, -3.278], [2.185, 7.725, -3.278], [-2.185, 9.27, -1.092], [-6.555, 9.27, -1.092], [-2.185, 3.09, -1.092], [-4.37, 4.635, -1.092], [-4.37, 10.816, -1.092], [0.0, 4.635, -1.092], [-4.37, 6.18, 1.092], [-8.74, 6.18, 1.092], [0.0, 6.18, 1.092], [-2.185, 7.725, 1.092], [-6.555, 7.725, 1.092], [2.185, 7.725, 1.092], [-2.185, 9.27, 3.278], [-6.555, 9.27, 3.278], [-2.185, 3.09, 3.278], [-4.37, 4.635, 3.278], [-4.37, 10.816, 3.278], [0.0, 4.635, 3.278], [-4.37, 6.18, 5.463], [-8.74, 6.18, 5.463], [0.0, 6.18, 5.463], [-2.185, 7.725, 5.463], [-6.555, 7.725, 5.463], [2.185, 7.725, 5.463], [-2.185, 3.114, 7.623], [-4.383, 10.792, 7.639], [0.008, 4.647, 7.652], [-6.571, 9.256, 7.641], [-2.183, 9.268, 7.65], [-4.372, 4.648, 7.674], [-6.586, 7.669, 9.802], [0.029, 6.21, 9.822], [4.331, 6.151, 9.816], [-2.17, 1.585, 9.817], [-2.174, 7.722, 9.847], [-4.37, 6.176, 9.881], [-2.165, 3.208, 11.938], [-4.448, 10.719, 11.963], [-6.625, 9.198, 11.975], [-2.21, 9.327, 11.983], [0.047, 4.684, 12.021], [-4.375, 4.673, 12.122], [-6.741, 7.474, 14.01], [-1.979, 1.692, 14.081], [0.206, 6.315, 14.13], [-2.072, 7.705, 14.124], [-4.577, 11.936, 14.319], [-4.425, 6.203, 14.355], [-2.444, 9.566, 16.419], [-4.011, 4.177, 16.451], [-1.008, 5.183, 16.514], [-5.406, 8.489, 16.511], [-3.24, 6.829, 16.477], [1.784, 6.194, 16.676], [-4.657, 11.033, 16.615], [-1.845, 2.627, 16.612], [0.424, 1.247, 16.695], [-6.823, 7.89, 18.865], [-1.035, 9.918, 18.855], [-4.62, 6.318, 18.784], [-1.813, 7.337, 18.794], [0.381, 5.789, 18.987], [-0.385, 3.229, 18.919], [1.169, 8.377, 18.92], [2.653, 4.29, 18.95], [-3.243, 11.465, 18.94], [-1.014, 5.307, 21.279], [-2.456, 9.409, 21.184], [0.464, 1.2, 21.208], [1.827, 6.303, 21.279], [-3.992, 4.253, 21.175], [-5.437, 8.369, 21.204], [-3.226, 6.833, 21.146], [-4.671, 10.967, 21.264], [-1.773, 2.711, 21.25], [-4.631, 6.346, 23.512], [2.638, 4.291, 23.569], [1.184, 8.378, 23.566], [-1.801, 7.336, 23.53], [-3.255, 11.463, 23.554], [-0.356, 3.222, 23.577], [-6.863, 7.878, 23.527], [0.415, 5.801, 23.649], [-1.031, 9.93, 23.475]]}, "structure_relaxed_in_r2scan": {"lattice_angstrom": [[4.37, 6.18, 0.0], [-8.74, 6.18, 0.0], [1.308, 1.979, 44.74]], "species": ["Sn", "Sn", "Sn", "Sn", "Sn", "Sn", "Ir", "Ir", "Ir", "Al", "Ir", "Ir", "Sn", "Ir", "Sn", "Sn", "Sn", "Sn", "Al", "Al", "Sb", "Sb", "Al", "Sb", "Sb", "Al", "Al", "Sb", "Sb", "Al", "Al", "Sb", "Sb", "Al", "Sb", "Al", "Sb", "Al", "Al", "Al", "Sb", "Sb", "Al", "Al", "Al", "Sb", "Sb", "Sb", "Al", "Al", "Al", "Sb", "Sb", "Sb", "Al", "Al", "Al", "Sb", "Sb", "Sb", "Al", "Al", "Al", "Sb", "Sb", "Sb", "Al", "Al", "Al", "Sb", "Sb", "Sb", "Al", "Al", "Al", "Sb", "Sb", "Sb", "Al", "Sb", "Sb", "Al", "Al", "Sb", "Sb", "Al", "Al", "Sb", "Sb", "Al", "Al", "Sb", "Al", "Al", "Sb", "Sb", "Sb", "Sb", "Al", "Sb", "Al", "Al", "Sn", "Sn", "Sn", "Sn", "Ir", "Sn", "Ir", "Ir", "Sn", "Ir", "Ir", "Sn", "Sn", "Ir", "Sn", "Sn", "Sn", "Sn", "Sn", "Sn", "Sn", "Sn", "Sn", "Sn", "Ir", "Ir", "Ir", "Sn", "Sn", "Sn", "Sn", "Sn", "Sn", "Ir", "Ir", "Ir"], "cartesian_positions_angstrom": [[-0.931, 8.45, -18.921], [3.482, 5.373, -18.872], [-3.777, 7.461, -18.92], [-6.797, 6.406, -18.866], [-2.323, 3.332, -18.759], [0.501, 4.321, -18.715], [-4.526, 4.883, -18.888], [1.277, 6.909, -18.797], [-5.996, 8.98, -18.782], [-4.428, 9.463, -16.858], [-3.892, 11.975, -16.604], [-2.389, 8.024, -16.642], [-6.01, 4.403, -16.686], [-0.977, 3.79, -16.418], [-3.134, 5.477, -16.496], [2.72, 7.35, -16.464], [1.41, 2.2, -16.477], [-0.165, 6.551, -16.4], [-2.193, 3.173, -14.33], [-2.379, 8.851, -14.34], [-4.177, 10.889, -14.164], [0.191, 4.67, -14.11], [-6.344, 9.346, -14.1], [-4.539, 4.399, -13.989], [-2.164, 1.598, -12.105], [0.0, 0.063, -11.994], [-0.011, 6.26, -11.96], [-6.528, 7.741, -11.979], [-2.253, 7.65, -11.968], [-4.42, 6.12, -11.952], [-2.17, 3.094, -9.872], [0.017, 4.644, -9.831], [-4.364, 10.843, -9.832], [-2.218, 9.249, -9.827], [-4.39, 4.582, -9.79], [-6.535, 9.29, -9.811], [-2.179, 1.558, -7.666], [0.004, 6.187, -7.645], [-4.378, 6.169, -7.641], [4.371, 6.189, -7.64], [-2.196, 7.714, -7.641], [-6.55, 7.729, -7.64], [-2.185, 9.27, -5.463], [-6.555, 9.27, -5.463], [-2.185, 3.09, -5.463], [-4.37, 4.635, -5.463], [-4.37, 10.816, -5.463], [0.0, 4.635, -5.463], [-4.37, 6.18, -3.278], [-4.37, 12.361, -3.278], [0.0, 6.18, -3.278], [-2.185, 7.725, -3.278], [-6.555, 7.725, -3.278], [2.185, 7.725, -3.278], [-2.185, 9.27, -1.092], [-6.555, 9.27, -1.092], [-2.185, 3.09, -1.092], [-4.37, 4.635, -1.092], [-4.37, 10.816, -1.092], [0.0, 4.635, -1.092], [-4.37, 6.18, 1.092], [-8.74, 6.18, 1.092], [0.0, 6.18, 1.092], [-2.185, 7.725, 1.092], [-6.555, 7.725, 1.092], [2.185, 7.725, 1.092], [-2.185, 9.27, 3.278], [-6.555, 9.27, 3.278], [-2.185, 3.09, 3.278], [-4.37, 4.635, 3.278], [-4.37, 10.816, 3.278], [0.0, 4.635, 3.278], [-4.37, 6.18, 5.463], [-8.74, 6.18, 5.463], [0.0, 6.18, 5.463], [-2.185, 7.725, 5.463], [-6.555, 7.725, 5.463], [2.185, 7.725, 5.463], [-2.183, 3.11, 7.626], [-4.383, 10.802, 7.638], [0.006, 4.648, 7.646], [-6.568, 9.261, 7.64], [-2.185, 9.272, 7.65], [-4.371, 4.649, 7.668], [-6.585, 7.681, 9.795], [0.029, 6.218, 9.814], [4.336, 6.159, 9.819], [-2.17, 1.586, 9.808], [-2.175, 7.727, 9.837], [-4.371, 6.186, 9.874], [-2.164, 3.205, 11.932], [-4.436, 10.729, 11.954], [-6.617, 9.215, 11.962], [-2.204, 9.324, 11.98], [0.043, 4.693, 11.995], [-4.367, 4.677, 12.098], [-6.737, 7.492, 14.004], [-1.959, 1.683, 14.066], [0.221, 6.309, 14.128], [-2.045, 7.73, 14.15], [-4.565, 11.941, 14.314], [-4.417, 6.205, 14.347], [-2.48, 9.558, 16.46], [-3.992, 4.167, 16.475], [-1.006, 5.196, 16.528], [-5.42, 8.479, 16.533], [-3.249, 6.818, 16.461], [1.79, 6.192, 16.682], [-4.672, 11.027, 16.598], [-1.834, 2.632, 16.604], [0.423, 1.252, 16.698], [-6.828, 7.888, 18.879], [-1.047, 9.917, 18.817], [-4.628, 6.33, 18.793], [-1.812, 7.319, 18.811], [0.366, 5.758, 18.953], [-0.399, 3.204, 18.923], [1.165, 8.366, 18.923], [2.649, 4.291, 18.963], [-3.254, 11.466, 18.923], [-1.01, 5.296, 21.29], [-2.457, 9.416, 21.166], [0.456, 1.205, 21.228], [1.82, 6.29, 21.269], [-3.992, 4.252, 21.158], [-5.436, 8.363, 21.219], [-3.223, 6.834, 21.152], [-4.661, 10.964, 21.273], [-1.79, 2.7, 21.274], [-4.635, 6.354, 23.512], [2.639, 4.298, 23.582], [1.174, 8.382, 23.593], [-1.801, 7.324, 23.527], [-3.252, 11.462, 23.564], [-0.371, 3.217, 23.608], [-6.873, 7.885, 23.543], [0.422, 5.792, 23.665], [-1.032, 9.935, 23.471]]}}], "notes_on_the_results": {"notes": ["the search could add or remove atoms at the chemical potentials given, as if from a reservoir, and the interface energy includes what that gained; had the two crystals been their only source, with pure elements left over, the same cells would give 0.57 J/m², or less if those elements reacted in turn"]}, "run_times": ["structure search with the learned potential PET-MAD, 3 runs (84 to 138 atoms): 479 to 783 s each on 16 vCPUs (AMD EPYC).", "r²SCAN relaxation in our DFT code, 2 runs (84 to 138 atoms): 83 to 134 s each on 16 vCPUs (AMD EPYC, Intel Xeon).", "r²SCAN single point in our DFT code (84 atoms): 203 s on 16 vCPUs (AMD EPYC).", "r²SCAN single point in our DFT code (138 atoms): 131 s on 60 vCPUs (AMD EPYC)."]}